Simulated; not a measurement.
{"material": "amorphous La₃₅Sc₂₆Ti₂₃Zr₁₆ oxide", "nominal_atomic_percent": {"La": 12.99, "O": 62.89, "Sc": 9.65, "Ti": 8.53, "Zr": 5.94}, "how_its_cells_were_made": "The learned potential PET-MAD-S 1.6 cooled 6 melts of about 99 atoms (starting temperature 3800 to 4300 K) at 85 to 94 K/ps, with its pressure corrected to DFT's, to 45% of their starting temperature, and then to 300 K in a few ps. VASP, in r²SCAN+rVV10 without spin, then relaxed each glass's atoms and volume at 0 K. Springs kept the hot anions from pairing. So fast a quench leaves more disorder than a real glass has, and the composition may really crystallise or unmix.", "cell": "Number 2 of 6. One cell's values scatter about the glass's.", "atoms_in_the_cell": {"La": 12, "O": 61, "Sc": 10, "Ti": 8, "Zr": 6}, "structure": {"method": "A learned potential's quench, last relaxed in r²SCAN+rVV10 by our DFT code.", "cubic_cell_side_angstrom": 10.926, "positions_angstrom": {"La": [[8.2, 6.72, 2.7], [2.99, 8.86, 9.36], [8.49, 5.83, 6.46], [1.9, 10.0, 1.76], [4.38, 1.52, 10.28], [2.65, 3.25, 6.01], [0.67, 7.93, 5.3], [4.4, 5.77, 0.4], [2.56, 3.0, 2.22], [5.47, 9.25, 1.27], [5.83, 3.91, 7.81], [8.12, 1.39, 10.23]], "O": [[5.39, 10.11, 8.34], [4.35, 5.1, 6.47], [9.83, 5.97, 4.52], [5.95, 4.21, 10.11], [7.09, 6.1, 8.54], [6.93, 1.92, 4.13], [10.57, 8.78, 1.43], [10.11, 4.82, 7.93], [3.96, 10.29, 2.79], [1.33, 7.38, 3.02], [8.91, 8.7, 4.07], [1.72, 9.82, 4.26], [6.46, 4.63, 4.84], [8.38, 3.19, 6.82], [1.1, 1.27, 3.12], [3.46, 5.87, 9.1], [1.42, 4.56, 4.09], [3.81, 10.31, 0.0], [7.85, 0.05, 6.27], [9.97, 7.5, 7.14], [0.36, 8.12, 9.87], [2.06, 1.24, 0.6], [7.98, 8.66, 1.19], [3.71, 1.92, 4.17], [8.22, 1.93, 1.63], [1.53, 0.04, 9.25], [3.66, 2.94, 8.32], [9.55, 3.28, 3.87], [0.53, 3.04, 10.19], [5.24, 2.27, 6.11], [4.6, 7.67, 7.44], [2.96, 6.75, 5.17], [5.34, 2.58, 2.31], [6.37, 1.7, 8.67], [9.57, 0.5, 3.8], [1.81, 7.73, 7.48], [0.92, 5.58, 10.22], [7.43, 8.32, 6.68], [5.22, 10.26, 5.49], [4.06, 4.44, 3.86], [5.35, 7.88, 10.22], [10.52, 1.88, 6.08], [10.01, 1.36, 8.74], [1.75, 5.17, 7.41], [2.3, 5.41, 1.64], [6.25, 0.56, 0.58], [2.19, 0.78, 6.07], [1.11, 2.74, 7.78], [7.0, 10.42, 2.99], [10.27, 0.56, 0.63], [8.62, 3.78, 10.32], [2.67, 7.96, 0.57], [4.3, 6.79, 2.82], [10.8, 10.08, 6.44], [6.83, 5.9, 0.97], [10.21, 5.78, 1.86], [6.47, 7.46, 4.25], [3.3, 3.59, 10.91], [0.17, 3.51, 1.81], [8.35, 9.37, 9.15], [9.15, 6.43, 10.42]], "Sc": [[0.99, 6.99, 0.93], [9.04, 9.86, 2.52], [8.66, 1.93, 5.2], [0.43, 0.4, 4.78], [10.35, 4.54, 0.15], [7.03, 9.29, 4.83], [10.16, 1.88, 2.38], [0.79, 0.66, 7.52], [0.34, 6.58, 8.45], [9.06, 9.38, 7.25]], "Ti": [[2.59, 6.14, 3.3], [6.7, 1.29, 2.3], [10.65, 4.67, 3.4], [10.1, 2.99, 7.67], [0.65, 1.22, 10.42], [7.45, 5.26, 10.3], [5.42, 3.03, 4.23], [3.19, 6.4, 7.27]], "Zr": [[2.17, 4.05, 9.24], [9.41, 8.38, 10.61], [6.22, 8.17, 8.43], [3.53, 10.9, 4.62], [5.02, 6.1, 4.69], [6.03, 0.54, 7.01]]}}, "density": {"method": "The volume that VASP's r²SCAN+rVV10 gave after the learned potential's quench.", "known_error": "It was 4% from the measured density (root mean square) in 45 oxide glasses and dense films.", "g_per_cm3": 5.12}, "thermal_conductivity": {"method": "Calculated by the harmonic theory of Allen and Feldman, in r²SCAN+rVV10 without spin, by our plane-wave PAW DFT code. That relaxed the cell's atoms again at its volume, to 0.003 eV/Å, and found its force constants by perturbation theory, at 500 eV and Γ. They were interpolated to 4×4×4 wavevectors, with the long-ranged forces of the Born charges. A mode's diffusivity sums its couplings to the others by the heat flux, and we gave that sum's delta function a Gaussian's standard deviation of 1.1 meV, which is four spacings of the lower half of the modes. The modes have Bose–Einstein statistics, and the structure is frozen at every temperature. Anharmonicity, the long free paths of sound waves, any electrons' heat and a film's interfaces are left out.", "known_error": "It usually reads low, and it failed its check on films. For about 55 bulk oxide glasses at room temperature, it gave a median 0.8 of the measured value, and 0.65 to 1.1 for eight in ten. About a quarter of those were measured as diffusivities, which we multiplied by our own heat capacities. For 19 oxide and nitride films the median was 0.8 too, but that range was 0.5 to 1.6, and it predicted the changes between one laboratory's films no better than assuming none. In–Zn and In–Ga–Zn oxides read 0.45 to 0.75, and no oxide of Hf or Zr could be checked. Other temperatures are nearly unchecked, and the cold values can be much lower still, as Si₃N₄'s was at 100 K.", "at_300_k_w_per_m_k": 0.878, "along_x_y_and_z_at_300_k_w_per_m_k": [0.858, 0.839, 0.936], "by_temperature_w_per_m_k": {"100 K": 0.423, "150 K": 0.6, "200 K": 0.727, "250 K": 0.816, "300 K": 0.878, "400 K": 0.953, "500 K": 0.993, "600 K": 1.02}}, "dielectric_response": {"method": "Perturbation theory in r²SCAN+rVV10 by our DFT code, on a shifted 2×2×2 mesh, with the ions' part from the harmonic modes at Γ. One soft mode can dominate that part in a cell.", "known_error": "These weren't themselves checked against measurements. In 356 oxide cells both constants were a median 2% above those of a method in VASP, whose static constant erred by about 25% against measured oxides. That one was 1.6 to 1.8 times too high for five of nine films with much La or Zr, and only 0.4 to 0.6 of the four highest measured constants, those of Nb₂O₅, SrTa₂O₆, LaLuO₃ and a bismuth borate.", "electronic_dielectric_constant": 4.53, "static_dielectric_constant": 24.1, "mean_born_charges_e": {"La": 4.28, "O": -2.55, "Sc": 3.8, "Ti": 4.56, "Zr": 4.92}}, "run_times": ["r²SCAN+rVV10 relaxation, perturbation theory with a field and Allen–Feldman sums in our DFT code (97 atoms): 603 s on 16 vCPUs (AMD EPYC)."]}